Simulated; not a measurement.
{"formula": "CuFe2S3", "space_group": "Pnma", "property": "relaxed structure and ground state", "method": {"name": "MS2", "program": "VASP 6.6.1", "in_general": "The crystal is relaxed with density functional theory in VASP, a plane-wave PAW code, using MS2, a meta-GGA functional, with spin. DFT starts from a learned potential's guess (PET-MAD or PET-OMat) where that lies near the starting structure, and from the starting structure too where the guess goes far. A few collinear magnetic orders are tried wherever a moment survives, and the relaxation keeps the starting symmetry unless such an order lowers it. All this is at 0 K, for perfectly ordered crystals, without zero-point energy, spin–orbit coupling, a Hubbard U or long-range dispersion forces. VASP gives the energies, forces and stresses, and our own optimiser moves the atoms and the cell, with the stress corrected for the finite cutoff. In our tests, runs on one structure settled in states up to 0.17 eV per atom apart, and volumes were up to 8% too small."}, "structure": {"cell": {"a": 6.221, "b": 10.974, "c": 6.406}, "sites": [["Cu", "4c", 0.115, 0.25, 0.0792], ["Fe", "8d", 0.1281, 0.0856, 0.5831], ["S", "4c", 0.2501, 0.25, 0.4096], ["S", "8d", 0.2395, 0.5846, 0.4099]], "relaxed_in": "MS2", "starting_structure": "a measured one from the Crystallography Open Database", "before_relaxation": {"space_group": "Pnma", "cell": {"a": 6.22, "b": 11.1, "c": 6.46}, "sites": [["Cu", "4c", 0.1227, 0.25, 0.0836], ["Fe", "8d", 0.1366, 0.0871, 0.5852], ["S", "4c", 0.2577, 0.25, 0.4143], ["S", "8d", 0.233, 0.5846, 0.4116]]}}, "values": {"volume_Å3_per_atom": 18.22, "density_g_per_cm3": 4.12, "formation_energy_eV_per_atom": -0.345, "band_gap_eV": 0.59, "least_direct_gap_eV": 0.73, "magnetic_order": "antiferromagnetic", "net_spin_moment_μB_per_formula_unit": 0.0, "largest_atomic_spin_moment_μB": 3.14}, "measured": ["Measured at an unlisted temperature: a = 6.220 Å, b = 11.100 Å and c = 6.460 Å (McCammon et al., American Mineralogist 77, 937, 1992; COD 9001495). The relaxed volume is 1.9% smaller. In the measured cell, the relaxed fractional coordinates put every atom within 0.06 Å of its measured place. One Fe atom's nearest Fe in the measured crystal lies at 2.80 Å, and in the relaxed one those two lie 2.68 Å apart. Either the calculation or the measurement may be at fault, since published coordinates are often much less sure than the cell."], "notes_on_the_results": {"notes": ["Relaxed CuFe₂S₃: space group Pnma, 24 atoms in the primitive cell, 18.22 Å³ per atom, 4.12 g/cm³", "Neighbours: Cu has 4 S (1 at 2.27, 1 at 2.28 and 2 at 2.30 Å) [CuS₄ tetrahedron, angles 104 to 114°]. Fe has 4 S (2 at 2.25, 1 at 2.28 and 1 at 2.29 Å) and 1 Fe at 2.68 Å [FeS₄ tetrahedron]. S1 has 2 Fe at 2.25 Å and 2 Cu at 2.27 and 2.28 Å. S2 has 3 Fe (1 at 2.25, 1 at 2.28 and 1 at 2.29 Å) and 1 Cu at 2.30 Å. The shortest Cu–Fe distance is 3.66 Å and Cu–Cu 3.80 Å.", "Formation energy: −0.345 eV per atom, from fcc Cu (space group Fm-3m), ferromagnetic bcc Fe (space group Im-3m) and orthorhombic S₈ (space group Fddd).", "Magnetism: antiferromagnetic, with no net moment. Spins are parallel out to 2.68 Å, and opposed in all of the Fe–Fe pairs at 3.61 Å and in all at 3.77 Å. The moments within atomic spheres, whose radii are about 0.4 of each atom's shortest bond and so grow with it, are Fe ±3.14, S2 ±0.04 μB.", "This is the lowest state found from 38 collinear starts (three more did not converge). On one structure close to the final one, rougher runs with fewer k-points give the states these energies in meV per Fe, by the share of Fe–Fe pairs that are opposed: this order (none at 2.68 Å, all at 3.61 Å and all at 3.77 Å), −416; none at 2.68 Å, none at 3.61 Å and all at 3.77 Å, −325; all at 2.68 Å, all at 3.61 Å and none at 3.77 Å, −242; all at 2.68 Å, all at 3.61 Å and half at 3.77 Å, −239; parallel, 0. With each relaxed and with the full k-points, this state lies 290 meV per Fe below parallel spins. The list leaves out further states, from −214 up. In the list, the states at −242 and 0 are metals.", "Band gap (MS2): 0.59 eV, indirect, from a point near k = (0, 0.08, 0.33) to a point near k = (0.44, 0.5, 0.5). The least direct gap is 0.73 eV, at a point near k = (0.01, 0.1, 0.32). Here k is in the reciprocal axes of the conventional cell."]}, "run_times": {"this_calculation": ["VASP, MS2 single point, 43 runs: from 6.1 min (24 atoms, 72 k-points, light settings) to 5.5 h (24 atoms, 72 k-points, spin-polarised, light settings) on 16 vCPUs, summing to 53 h.", "The learned potential PET-OMat, finite-difference Hessian to precondition DFT's relaxation, 5 runs (24 atoms): 14 to 31 s each on 4 vCPUs (AMD EPYC), summing to 98 s.", "VASP, MS2 relaxation, 5 runs (24 atoms, spin-polarised): from 65 min (48 k-points, 5 steps) to 4.4 h (48 k-points, 9 steps) on 32 vCPUs, summing to 12 h.", "VASP, MS2 single point, unfinished, 3 runs (24 atoms, 72 k-points, spin-polarised, light settings): 6.0 h each on 16 vCPUs (AMD EPYC), summing to 18 h.", "VASP, MS2 single point with band energies (24 atoms, 48 k-points, bands at 260 k-points, spin-polarised): 2.0 h on 32 vCPUs (AMD EPYC).", "Together these used 1582 vCPU-hours."]}}